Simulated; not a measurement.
{"formula": "La5Fe2", "space_group": "C2/c", "property": "electric field gradients and quadrupole couplings", "method": {"name": "r²SCAN", "program": "dft", "known_error": "In our tests on 74 crystals, none a known magnet or with a U, 83 quadrupole couplings lay typically 10% from the measured ones, but small ones can be far off, and in four salts with nearly degenerate d orbitals Fe's Mössbauer splittings were mostly 1.6 to 3 times too large."}, "notes": ["The gradients are for atoms at rest. Vzz is the tensor's principal value of largest size. A coupling is the size of eQVzz/h, for the isotope's tabulated quadrupole moment Q (Stone, IAEA, INDC(NDS)-0833, 2021). A site's number counts its element's sites in the structure's order.", "The gradients are those of the magnetic state, whose order, uneven filling of the orbitals or slight distortion can give a site a gradient or an asymmetry that the structure's symmetry forbids. Where it makes a site's atoms differ, the largest is given. An NQR line leaves out the hyperfine field of that order, which would split it.", "The remaining notes are on the crystal's structure and ground state.", "r²SCAN puts the magnetic metals Cr, Fe and Co too low in energy beside many of their compounds, so one that has been made can seem unstable, most of all where that element is among its competing phases.", "r²SCAN can give a metal moments that are too large, or that the real one lacks, and can choose the wrong order."], "caution": "Some of these results are doubtful; see the notes after them.", "structure": {"cell": {"a": 16.714, "b": 6.911, "c": 7.195, "beta": 94.39}, "sites": [["La", "4e", 0, 0.0842, 0.25], ["La", "8f", 0.092, 0.3721, 0.8913], ["La", "8f", 0.2171, 0.068, 0.3323], ["Fe", "8f", 0.1082, 0.2275, 0.5736]], "relaxed_in": "r²SCAN", "starting_structure": "a guess, made by putting other elements into another crystal's structure, and relaxing or resizing it with learned potentials"}, "values": {"sites": {"La1": {"Vzz_1e21_V_per_m2": 3.15, "asymmetry": 0.58, "Vzz_axis": "at 82° to its shortest bond (to Fe)", "isotope": "139La", "quadrupole_coupling_size_MHz": 15.7, "highest_NQR_line_MHz": 3.25}, "La2": {"Vzz_1e21_V_per_m2": 10.1, "asymmetry": 0.27, "Vzz_axis": "at 12° to its shortest bond (to Fe)", "isotope": "139La", "quadrupole_coupling_size_MHz": 50.2, "highest_NQR_line_MHz": 10.7}, "La3": {"Vzz_1e21_V_per_m2": 7.73, "asymmetry": 0.89, "Vzz_axis": "at 21° to its shortest bond (to Fe)", "isotope": "139La", "quadrupole_coupling_size_MHz": 38.5, "highest_NQR_line_MHz": 7.56}, "Fe": {"Vzz_1e21_V_per_m2": 3.78, "asymmetry": 0.29}}}, "ground_state": {"method": "r²SCAN", "program": "dft", "energy_above_hull_meV_per_atom": 183, "magnetic_order": "antiferromagnetic"}, "notes_on_the_results": {"notes": ["At Fe, a coarser mesh of k-points may change the gradient by up to a quarter, or by 0.04 × 10²¹ V/m² where it is small.", "Where the asymmetry is near 1, Vzz's sign and axis say little."]}, "run_times": {"this_property": ["r²SCAN single point with electric field gradients, 2 runs (14 atoms, spin-polarised): 3.4 min (216 k-points) and 7.0 min (480 k-points) on 16 vCPUs (Intel Xeon)."]}}